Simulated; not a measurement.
{"formula": "Zr2Au", "space_group": "C2/m", "property": "plasma frequency and Fermi velocity", "method": {"name": "r²SCAN", "program": "The DFT code and BoltzTraP2 26.3.1", "known_error": "In our tests on 28 metals, its plasma frequencies missed the measured ones by 13% in the median and were mostly too high, most of all in the magnets Fe and FeSn, at 1.7 and 2.6 times the measured."}, "notes": ["BoltzTraP2 interpolated the bands from 10277 irreducible k-points. The sums over the Fermi surface are at 300 K, without spin–orbit coupling. The plasma frequency is Drude's, unscreened. All electrons are taken to have one mean free path λ, which isn't calculated. Correlations that make electrons heavier are left out."], "values": {"plasma_frequency_eV": 3.15, "rms_fermi_velocity_1e5_m_per_s": 4.18, "resistivity_times_mean_free_path_1e-16_ohm_m2": 22.0, "lowest_plasma_frequency_eV": 2.89, "highest_plasma_frequency_eV": 3.37, "resistivity_times_mean_free_path_along_best_axis_1e-16_ohm_m2": 18.5, "resistivity_times_mean_free_path_along_worst_axis_1e-16_ohm_m2": 24.6}, "structure": {"cell": {"a": 11.86, "b": 3.274, "c": 6.718, "beta": 104.63}, "sites": [["Zr", "4i", 0.1508, 0, 0.0641], ["Zr", "4i", 0.1677, 0, 0.5996], ["Au", "4i", 0.4827, 0, 0.7171]], "relaxed_in": "r²SCAN", "starting_structure": "a calculated one from the Alexandria database"}, "ground_state": {"method": "r²SCAN", "program": "dft", "energy_above_hull_meV_per_atom": 0, "magnetic_order": "none"}, "notes_on_the_results": {"notes": ["The plasma frequency is 3.37 eV along c, 3.18 along b and 2.89 normal to the bc plane, with a root mean square of 3.15. On their own k-mesh, these sums have 0.46 states per eV and atom at the Fermi level.", "The resistivity times λ is 18.5 × 10⁻¹⁶ Ω m² at 3° from c, 24.0 along b and 24.6 at 3° from the normal to the bc plane, with a harmonic mean of 22.0."]}, "run_times": {"this_property": ["r²SCAN single point with band energies (6 atoms, 400 k-points, bands at 157 k-points): 27 s on 4 vCPUs (AMD EPYC).", "r²SCAN single point with band energies, 13 runs (6 atoms, 400 k-points): from 11 s (bands at 481 k-points) to 36 s (bands at 1,846 k-points) on 16 vCPUs, summing to 4.4 min.", "BoltzTraP2, band interpolation and Boltzmann transport, 3 runs (6 atoms, 5 bands): from 4 s (157 irreducible k-points) to 7 s (1,233 irreducible k-points) on 4 vCPUs (AMD EPYC), summing to 15 s.", "BoltzTraP2, band interpolation and Boltzmann transport, 2 runs (6 atoms, 5 bands): 42 s (3,692 irreducible k-points) and 4.5 min (10,277 irreducible k-points) on 32 vCPUs (AMD EPYC).", "Together these used 4.0 vCPU-hours."]}}